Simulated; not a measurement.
{"formula": "ThRh4B4", "space_group": "P4_2/nmc", "property": "relaxed structure and formation energy", "method": {"name": "r²SCAN", "program": "our DFT code", "known_error": "On alloys and other crystals with few anions or none in our tests, it missed measured formation enthalpies by 0.05 eV per atom and volumes by 1.5% on average. Its competing phases and elements may have used one too. Put on one zero, their energies agreed within 0.13 meV per atom in nine of ten, but about one magnetic run in fifty ended in another state."}, "notes": ["A learned potential took the relaxation's first steps, and DFT finished it. No distortion of lower symmetry was looked for, except any that an order of spins or orbitals brings, so the crystal may be unstable against one.", "The values with spin–orbit coupling rest on a further run, with no atom moved. All the others leave it out. In our tests on ThN and ThTe, the coupling raised the formation energy by 0.01 eV per atom in our DFT code, but by 0.06 and 0.03 in VASP.", "The hull is built from a list of measured and predicted phases of these elements, in the same method. Most of those were relaxed by a learned potential and then loosely by DFT, which in a few left the potential's cell as it was.", "In our tests the cohesive energies of 22 transition metals missed by 0.4 eV per atom on average, and a compound carries its elements' errors in proportion.", "In our tests the cohesive energies of Th to Cm missed by up to 1 eV per atom.", "The states at the Fermi level are averaged over about 0.1 eV.", "The formation energy is relative to fcc Th, fcc Rh and α-rhombohedral B.", "Our list of phases has no other structure of this formula, so none was compared.", "Thorium has no stable isotope, so this crystal is radioactive."], "values": {"formation_energy_eV_per_atom": -0.63, "energy_above_hull_meV_per_atom": 46, "cohesive_energy_eV_per_atom": 6.46, "band_gap_eV": 0.0, "states_at_fermi_level_per_eV_per_atom": 0.35, "unenhanced_sommerfeld_coefficient_mJ_per_K2_per_mol_of_atoms": 0.82, "density_g_per_cm3": 10.51, "volume_Å3_per_atom": 12.06, "magnetic_order": "none", "formation_energy_with_spin_orbit_eV_per_atom": -0.63, "band_gap_with_spin_orbit_eV": 0.0, "states_at_fermi_level_with_spin_orbit_per_eV_per_atom": 0.35, "dimensions_of_bonding": 3, "is_polar": false, "nearest_neighbours_Å": {"B–B": 1.79, "Rh–B": 2.22, "Th–Rh": 3.0}, "neighbours": {"Th": "12 Rh (4 at 3.00 and 8 at 3.19 Å) and 12 B (8 at 3.05 and 4 at 3.17 Å)", "Rh": "5 B (2 at 2.22, 2 at 2.23 and 1 at 2.29 Å), 6 Rh at 2.67 to 3.12 Å and 3 Th (1 at 3.00 and 2 at 3.19 Å)", "B": "1 B at 1.79 Å, 5 Rh (2 at 2.22, 2 at 2.23 and 1 at 2.29 Å) and 3 Th (2 at 3.05 and 1 at 3.17 Å)"}, "lowest_mixture_of_other_formulas": [{"formula": "Th2Rh9B6", "space_group": "P6/mmm", "share_of_atoms": 0.63, "formation_energy_eV_per_atom": -0.716, "structure_is_by_analogy": true}, {"formula": "ThRhB4", "space_group": "I4/mmm", "share_of_atoms": 0.222, "formation_energy_eV_per_atom": -0.723, "structure_is_by_analogy": true}, {"formula": "RhB", "space_group": "P6_3/mmc", "share_of_atoms": 0.148, "formation_energy_eV_per_atom": -0.435, "structure_is_from": "the Materials Project"}], "energy_above_that_mixture_meV_per_atom": 46}, "structure": {"origin_choice": 2, "cell": {"a": 5.362, "c": 7.549}, "sites": [["Th", "2a", 0.75, 0.25, 0.75], ["Rh", "8g", 0.25, 0.0008, 0.6054], ["B", "8g", 0.25, 0.0827, 0.9028]], "relaxed_in": "r²SCAN", "before_relaxation": {"source": "a calculated one from the Materials Project", "space_group": "P4_2/nmc", "origin_choice": 2, "cell": {"a": 5.392, "c": 7.622}, "sites": [["Th", "2a", 0.75, 0.25, 0.75], ["Rh", "8g", 0.25, 0.0005, 0.6052], ["B", "8g", 0.25, 0.0839, 0.9021]]}}, "measured": ["The measured superconducting critical temperature is 4.34 K (quoted by Buzea and Yamashita, arXiv:cond-mat/0108265, 2001)."], "notes_on_the_results": {"notes": ["The relaxed crystal is itself among the listed phases, one from the Materials Project, and the Materials Project or the COD lists a sample in its space group.", "No lower state came from starting with parallel spins."]}, "run_times": {"relaxation_and_ground_state": ["Our DFT code, r²SCAN single point, 5 runs (18 atoms): from 6 s (150 k-points, light settings) to 17 s (150 k-points, spin-polarised, light settings) on 4 vCPUs (AMD EPYC), summing to 61 s.", "Our DFT code, r²SCAN relaxation (18 atoms, 245 k-points, 6 steps): 19 s on 16 vCPUs (AMD EPYC).", "Our DFT code, r²SCAN single point with band energies (18 atoms, 216 k-points, bands at 100 k-points): 15 s on 16 vCPUs (AMD EPYC).", "Our DFT code, r²SCAN single point with density of states (18 atoms, 108 k-points, 864-point k-mesh for the density of states): 14 s on 16 vCPUs (AMD EPYC).", "Our DFT code, r²SCAN+SOC single point with density of states (18 atoms, 108 k-points, 864-point k-mesh for the density of states): 33 s on 16 vCPUs (AMD EPYC).", "Together these used 26 vCPU-minutes."]}}